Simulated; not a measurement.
{"formula": "BaDy2CuO5", "space_group": "Pnma", "property": "a calculation that gave no result", "of": "the electronic and static permittivities, Born charges and optical vibrations at Γ", "method": {"name": "the dielectric response, starting from the crystal as relaxed in HSE06+D3", "program": "Our DFT code and perhaps", "in_general": "Perturbation theory gives the electronic permittivity and, except in most magnets, the Born charges. Where it can't take the ground state's functional, another stands in. Harmonic vibrations give the ions' part. Against measurements, r²SCAN's electronic permittivity was typically 5% off (HSE06's 2%), at worst 31% high or 66% low, and the top frequency 3%. Across 120 crystals, r²SCAN's static permittivity was typically 4% off below 20, and 21% above. Our DFT code gives the electrons' response and force constants. A repeat uses VASP. Our own scripts take slopes where runs give only forces or Berry phases, impose symmetry and sum rules, find the modes, and apply Gonze and Lee's formulas.", "caveats": ["Our PAW files hold the 4f electrons of Dy in the core, as those of a trivalent ion, so its 4f moments and levels are left out unless a method treats that shell by name."]}, "notes": ["Its times may leave out other runs that it had begun."], "structure": {"cell": {"a": 12.02, "b": 5.596, "c": 7.044}, "sites": [["Ba", "4c", 0.095, 0.25, 0.0702], ["Dy", "4c", 0.2112, 0.25, 0.617], ["Dy", "4c", 0.4259, 0.25, 0.897], ["Cu", "4c", 0.3399, 0.25, 0.2869], ["O", "4c", 0.4002, 0.25, 0.5797], ["O", "8d", 0.0668, 0.5073, 0.6668], ["O", "8d", 0.227, 0.0044, 0.3562]], "relaxed_in": "HSE06+D3", "starting_structure": "a measured one from the Crystallography Open Database"}, "notes_on_the_results": {"notes": ["It was stopped before it finished."]}, "run_times": {"this_calculation": ["Our DFT code, HSE06+D3 DFPT Γ-point phonons with their ground state, unfinished (72 atoms, 4 k-points, spin-polarised): 15 h on 32 vCPUs (Intel Xeon).", "Our DFT code, HSE06 single point (72 atoms, 6 k-points, spin-polarised): 2.8 h on 16 vCPUs (AMD EPYC).", "Our DFT code, HSE06 DFPT permittivity and Born charges with their ground state, unfinished (72 atoms, 6 k-points, spin-polarised): 10 h on 32 vCPUs (Intel Xeon).", "Together these used 845 vCPU-hours."]}}